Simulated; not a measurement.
{"formula": "Rb8Sb2S", "space_group": "Immm", "property": "relaxed structure and formation energy", "method": {"name": "r²SCAN+rVV10", "program": "dft"}, "notes": ["The values with spin–orbit coupling rest on a further run, with no atom moved. All the others leave it out.", "The hull is built from a list of measured and predicted phases of these elements, in the same method. Most of those were relaxed by a learned potential and then loosely by DFT, which in a few left the potential's cell as it was.", "A label such as Rb1 counts that element's sites, in the structure's order.", "The formation energy is relative to bcc Rb, rhombohedral Sb and orthorhombic S₈.", "Without spin–orbit coupling, a narrow gap in r²SCAN+rVV10 of a compound of Sb, Te, Hg or Tl can be too wide as well as too narrow."], "values": {"formation_energy_eV_per_atom": -0.691, "energy_above_hull_meV_per_atom": 20, "cohesive_energy_eV_per_atom": 2.08, "band_gap_eV": 0.74, "gap_is_direct": false, "least_direct_gap_eV": 0.82, "density_g_per_cm3": 3.46, "volume_Å3_per_atom": 41.81, "magnetic_order": "none", "formation_energy_with_spin_orbit_eV_per_atom": -0.691, "band_gap_with_spin_orbit_eV": 0.69, "least_direct_gap_with_spin_orbit_eV": 0.76, "dimensions_of_bonding": 3, "is_polar": false, "nearest_neighbours_Å": {"Rb–S": 3.28, "Rb–Rb": 3.59, "Rb–Sb": 3.73}, "neighbours": {"Rb1": "2 S at 3.67 Å, 2 Sb at 3.83 Å and 8 Rb at 4.00 to 4.26 Å", "Rb2": "8 Rb (2 at 3.59, 4 at 3.85 and 2 at 4.26 Å) and 4 Sb (2 at 3.82 and 2 at 4.08 Å)", "Rb3": "1 S at 3.28 Å, 7 Rb at 3.59 to 4.06 Å and 3 Sb (2 at 3.73 and 1 at 4.00 Å)", "Sb": "12 Rb at 3.73 to 4.08 Å [anticuboctahedron]", "S": "8 Rb (4 at 3.28 and 4 at 3.67 Å) [SRb₈ cube]"}, "lowest_mixture_of_other_formulas": [{"formula": "Rb3Sb", "space_group": "Fm-3m", "share_of_atoms": 0.727, "formation_energy_eV_per_atom": -0.517, "structure_is_from": "the Materials Project"}, {"formula": "Rb2S", "space_group": "Fm-3m", "share_of_atoms": 0.273, "formation_energy_eV_per_atom": -1.227, "structure_is_from": "the Materials Project"}], "energy_above_that_mixture_meV_per_atom": 20}, "structure": {"cell": {"a": 6.112, "b": 8.105, "c": 18.566}, "sites": [["Rb", "4g", 0, 0.2503, 0], ["Rb", "4i", 0, 0, 0.2019], ["Rb", "8l", 0, 0.2505, 0.3612], ["Sb", "4j", 0.5, 0, 0.325], ["S", "2b", 0, 0.5, 0.5]], "relaxed_in": "r²SCAN+rVV10", "before_relaxation": {"source": "a calculated one from the Alexandria database", "space_group": "C2/m", "cell": {"a": 21.506, "b": 6.133, "c": 8.301, "beta": 111.06}, "sites": [["Rb", "4i", 0.0957, 0, 0.412], ["Rb", "4i", 0.1547, 0, 0.949], ["Rb", "4i", 0.2804, 0, 0.7078], ["Rb", "4i", 0.4863, 0, 0.2158], ["Sb", "4i", 0.3348, 0, 0.3266], ["S", "2a", 0, 0, 0]]}}, "notes_on_the_results": {"notes": ["DFT reaches this structure both by itself and after a learned potential has taken the relaxation's first steps. No distortion of lower symmetry was looked for, except any that an order of spins or orbitals brings, so the crystal may be unstable against one.", "The crystal's relaxation began in space group C2/m with 11 atoms in the primitive cell, and ended within 0.03 Å of the higher symmetry of space group Immm.", "No other structure of this formula was found to lie lower.", "No moments survive from a start with parallel spins.", "The band gap is indirect, from a point near k = (0.36, 0, 1) to Γ. The least direct gap lies at Γ. Here k is in the reciprocal axes of the conventional cell."], "on_the_method": {"known_error": "On compounds with a large volume per atom in our tests, it missed measured formation enthalpies by 0.06 eV per atom and volumes by 1.7% on average. Its competing phases and elements may have used any of our builds. Put on one zero, their energies agreed within 0.13 meV per atom in nine of ten, but about one magnetic run in fifty ended in another state."}}, "run_times": {"relaxation_and_ground_state": ["The learned potential PET-MAD, first guess at the structure, which DFT may not use (11 atoms): 14 s on 4 vCPUs (AMD EPYC).", "r²SCAN+rVV10 single point, 3 runs (11 atoms, 24 k-points): from 9 s to 26 s (spin-polarised) on 4 vCPUs (Intel Xeon), summing to 51 s.", "r²SCAN+rVV10 relaxation, 5 runs (11 atoms): from 4 s (24 k-points, 2 steps) to 23 s (48 k-points, 7 steps) on 16 vCPUs, summing to 56 s.", "r²SCAN+rVV10 single point with band energies, 2 runs (11 atoms, 48 k-points): 21 s (bands at 24 k-points) and 22 s (bands at 105 k-points) on 16 vCPUs (Intel Xeon).", "r²SCAN+rVV10+SOC single point with band energies (11 atoms, 24 k-points, bands at 11 k-points): 11 s on 16 vCPUs (Intel Xeon).", "Together these used 34 vCPU-minutes."]}}